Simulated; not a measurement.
{"formula": "Ba5Ho8Zn4O21", "space_group": "I4/m", "property": "lattice thermal conductivity", "of": {"temperature_K": 300}, "method": {"name": "the phonons' Boltzmann equation with three-phonon, four-phonon and isotope scattering, and wave-like tunnelling between branches, on forces from r²SCAN", "program": "Our DFT code, phono3py 4.13 and FourPhonon 1.3, with our own scripts for the force constants", "known_error": "Our test against measurement left out runs that failed such a check."}, "notes": ["The 4f levels of Ho, which scatter phonons and hold heat in a real crystal, are left out.", "An element's sites are numbered in the order in which the structure lists them.", "Wavevectors q are in the reciprocal axes of the conventional cell.", "Our tests of these vibrations against measurement had no crystal with a partly filled 4f shell in the core.", "The remaining notes are on the crystal's structure and ground state.", "Ho is calculated as trivalent, with its 4f electrons held in the core, so their moment and levels are left out. Its PAW file is pslibrary's, regenerated with an added f projector that was set by agreement with VASP.", "The gap in r²SCAN is usually too narrow, but the 4f levels that are left out, above all Pr's and Tb's, can really lie inside a wide gap, and make the real one narrower still."], "caution": "Some of these results are doubtful; see the notes after them.", "structure": {"cell": {"a": 13.69, "c": 5.68}, "sites": [["Ba", "2a", 0, 0, 0], ["Ba", "8h", 0.1395, 0.4645, 0], ["Ho", "8h", 0.1679, 0.7526, 0], ["Ho", "8h", 0.3574, 0.5881, 0], ["Zn", "8h", 0.0405, 0.2503, 0], ["O", "2b", 0, 0, 0.5], ["O", "8h", 0.0378, 0.629, 0], ["O", "16i", 0.0479, 0.8223, 0.2497], ["O", "16i", 0.1478, 0.2579, 0.2474]], "relaxed_in": "r²SCAN", "starting_structure": "a measured one from the Crystallography Open Database"}, "values": {"conductivity_W_per_m_K": null}, "ground_state": {"method": "r²SCAN", "program": "our DFT code", "energy_above_hull_meV_per_atom": 0, "magnetic_order_without_4f_moments": "none"}, "notes_on_the_results": {"notes": ["The conductivity isn't settled, since the mesh of phonons is too coarse for it.", "The solution itself came to 3.72 W/(m K), as a mean over directions. That and the figures below may be far off, and count as no values. The force constants were fitted to the forces in 38 randomly displaced supercells, with Born charges found by perturbation theory in our DFT code with r²SCAN.", "By direction, the solution came to 3.41 W/(m K) in the plane of a and b, and 4.34 along c.", "The heat capacity is 2.50 MJ/(m³ K). In displacements as large as classical thermal motion's, the cubic forces are 15% of the harmonic ones. The strongest bonds set that figure, which says little of a loosely held atom. Over all the modes, most of which carry little heat, the phonons' widths are on average 2.8% of their frequencies. Four-phonon collisions make 6% of the scattering of those that carry the heat.", "Half of the heat is carried by phonons below 48 cm⁻¹, and nine tenths below 137, in a spectrum that reaches 613. Half is carried by free paths of over 53 nm, in modes that hold 0.44% of the heat capacity. Half is carried by phonons that are faster than 2.7 km/s, and half by those that live longer than 17 ps. These medians follow whichever modes still carry the heat, so more scattering can raise them.", "By frequency, in steps of 25 cm⁻¹ from zero, the shares of the heat are 11, 45, 25, 5, 3, 2, 1, 1, 1 and 0%, with 5% above 250. By branch, counted from the lowest at each wavevector, the first 6 carry 20, 27, 27, 4, 3 and 1%, and the other 108 together 18%.", "These are the 8 modes with the largest shares of the heat on this mesh of 126 wavevectors, each with its number of equivalent wavevectors, its frequency, speed and lifetime, and their joint share: branch 3 at q = (1/3, 0, 0), ×4, 43 cm⁻¹, 5.1 km/s, 33 ps, 12.3%; branch 2 at q = (1/3, 0, 1/7), ×8, 38 cm⁻¹, 3.1 km/s, 30 ps, 6.9%; branch 3 at q = (1/3, 0, 1/7), ×8, 59 cm⁻¹, 4.7 km/s, 11 ps, 6.0%; branch 3 at q = (0, 0, 1/7), ×2, 50 cm⁻¹, 5.7 km/s, 25 ps, 5.9%; branch 2 at q = (1/3, 0, 0), ×4, 22 cm⁻¹, 2.7 km/s, 35 ps, 3.8%; branch 2 at q = (1/3, 1/3, 0), ×4, 34 cm⁻¹, 2.8 km/s, 40 ps, 3.8%; branch 1 at q = (1/3, 0, 0), ×4, 19 cm⁻¹, 2.4 km/s, 46 ps, 3.7%; branch 1 at q = (1/3, 1/3, 1/7), ×8, 39 cm⁻¹, 2.6 km/s, 23 ps, 3.5%. The modes nearest Γ also stand for the longer waves that the mesh misses, so their shares, and those of the lowest frequencies, depend on the mesh.", "It would be 5% higher without four-phonon scattering, the same with one isotope of each element, and the same by relaxation times, which treat every collision as resisting the flow. Tunnelling between modes gives 15% of it, or 0.57 W/(m K), which is left out of the shares of the heat above. Our own correction for the longest sound waves, which phono3py's mesh samples poorly, gives 19% of the conductivity. In grains of 100 nm, whose walls scatter every phonon, it is 2.51 W/(m K), or 67% as much. That includes 0.57 W/(m K) of tunnelling, which was calculated again with the walls' scattering added to the modes' widths. Of the heat in those grains, tunnelling aside, half is carried below 56 cm⁻¹ and nine tenths below 213, and the lowest three branches carry 62%. With tunnelling, the conductivity within such a grain is 2.20 W/(m K) along a, 2.20 along b and 3.14 along c. Tunnelling isn't calculated again for the mean values without four-phonon scattering and with one isotope of each element, but is held at 0.57 W/(m K).", "By the fitted force constants, the lowest optical mode at Γ is 66 cm⁻¹, moving the atoms mostly along c, with 81% of its kinetic energy on Ho (56% on Ho1 and 25% on Ho2) and 12% on O; and the lowest mode of the waves that double the cell, at q = (1/2, 1/2, 0), is 36 cm⁻¹, moving the atoms mostly along c, with 58% of its kinetic energy on Ho (31% on Ho2 and 26% on Ho1), 18% on Ba (11% on Ba2), 14% on O and 10% on Zn. Under 40 cm⁻¹ the fit can be off by tens of cm⁻¹, and can hide a weak instability. A mode can be low because its atoms are heavy, so these shares needn't show which atom is held most loosely.", "A separate calculation of its harmonic spectrum, by frozen waves, found no imaginary mode at its own wavevectors."]}, "run_times": {"this_property": ["Drawing of randomly displaced supercells: 3 s on 4 vCPUs (AMD EPYC).", "Our DFT code, r²SCAN single point, 40 runs: from 16 s (114 atoms, 3 k-points) to 58 s (190 atoms, 4 k-points) on 16 vCPUs, summing to 21 min.", "Our DFT code, r²SCAN single point, 2 runs (114 atoms, 1 k-point): 25 s each on 4 vCPUs (AMD EPYC).", "Our DFT code, r²SCAN DFPT permittivity and Born charges with their ground state (38 atoms, 24 k-points, 24-point k-mesh for the field's response in a reduced basis): 8.8 min on 16 vCPUs (AMD EPYC).", "phono3py and FourPhonon, phonon Boltzmann transport with three-phonon scattering and randomly sampled four-phonon processes, after a fit of force constants to given forces (38 atoms, 126 three-phonon q-points): 5.2 min on 16 vCPUs (Intel Xeon).", "Together these used 9.4 vCPU-hours."]}}